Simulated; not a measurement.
{"formula": "Ba3Sr3Zn2In", "space_group": "P-62m", "property": "magnetic ground state among collinear orders", "method": {"name": "r²SCAN", "program": "dft", "known_error": "On metals with no moment on V to Ni or in an f shell in our tests, it told rightly whether a magnet has a net moment or is an antiferromagnet in 4 of 7, gave moments to 7 of 18 that have no magnetic order, and made weak magnets' moments several times too large. Its competing phases and elements may have used any of our builds. Put on one zero, their energies agreed within 0.13 meV per atom in nine of ten, but about one magnetic run in fifty ended in another state."}, "notes": ["The moments are spins alone, and a site's is that within a sphere whose radius is about 0.4 of its atom's shortest bond."], "caution": "Some of these results are doubtful; see the notes after them.", "structure": {"cell": {"a": 8.677, "c": 5.669}, "sites": [["Ba", "3f", 0.4132, 0, 0], ["Sr", "3g", 0.738, 0, 0.5], ["Zn", "2d", "1/3", "2/3", 0.5], ["In", "1a", 0, 0, 0]], "relaxed_in": "r²SCAN", "starting_structure": "a calculated one from the Alexandria database"}, "values": {"magnetic_order": "ferrimagnetic", "kind_of_order_is_decided_in_this_method": true, "net_moment_μB_per_formula_unit": 0.73, "magnetisation_T": 0.023, "site_moments_μB": {"Ba": 0.04, "Zn": [0.34, -0.24]}, "spin_polarisation_at_fermi_level_percent": -25, "list_of_orders": [{"order": "the ground state's order (spins opposed in all of the Zn–Zn pairs at 5.03 Å and none at 5.64 Å)", "energy_meV_per_magnetic_atom": -42}, {"order": "spins opposed in none of the Zn–Zn pairs at 5.03 Å and all at 5.64 Å (0.2 μB on Zn)", "energy_meV_per_magnetic_atom": -25}, {"order": "spins opposed in 1/3 of the Zn–Zn pairs at 5.03 Å and all at 5.64 Å (0.2 μB on Zn)", "energy_meV_per_magnetic_atom": -10.0}, {"order": "spins opposed in 2/3 of the Zn–Zn pairs at 5.03 Å and none at 5.64 Å", "energy_meV_per_magnetic_atom": -9.3}, {"order": "parallel spins (0.1 μB on Zn)", "energy_meV_per_magnetic_atom": 0}]}, "ground_state": {"method": "r²SCAN", "program": "dft", "energy_above_hull_meV_per_atom": 41}, "notes_on_the_results": {"notes": ["By their coarse meshes of k-points, the list's energies can be several meV off.", "The polarisation is averaged over about 0.1 eV, and is negative since it favours the minority spin.", "Spins are opposed in all of the Zn–Zn pairs at 5.01 Å and in none at 5.67 Å. Only some starts reach its moments, and DFT often gives such a metal moments that the real one lacks, so this one's may not be real.", "This is the lowest state found from nine collinear starts. The list's distances and energies, per Zn, are from rougher runs with fewer k-points, on the structure relaxed from parallel spins. With the two compared states relaxed and with the full k-points, this state lies 46 meV per Zn below parallel spins. The list leaves out further states, from −8.2 up.", "In its magnetic order, a distortion shifts atoms by up to 0.04 Å, which is averaged out in the structure that is given.", "It isn't a half-metal: the minority spin has a gap of 0.05 eV, but the Fermi level lies 0.05 eV above it."]}}